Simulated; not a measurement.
{"step": "Mo(NH2)Cl3* + H* → Mo(NH2)Cl2* + HCl*", "face": "β-Mo₂N(001)", "about": "Part of a network of reactions for the thermal atomic layer deposition of Mo2N on itself. The slab was cut from the crystal at rev-vdW-DF2's lattice (a = 4.244, c = 7.987 Å), and is 10.3 Å thick, with its lowest 67% of atoms held and Mo and N outermost. In rev-vdW-DF2 it had the lowest surface energy of 12 endings with the film's own formula, of 8 low-index faces that aren't polar, each in its smallest cell. In rev-vdW-DF2's tests of this slab with Cl, CO and an adatom, a finer k-mesh than the energies' moved an energy of adsorption by up to 0.03 eV (1.3%), a wider cell (where the site was the same) by 0.01 eV (0.4%), and more held layers by 0.01 eV (0.6%), where the percentages are of those energies' mean size. In rev-vdW-DF2 3.5% of the bulk crystal's phonon modes are imaginary, down to 125i cm⁻¹, so it may distort, though this slab didn't. By that functional's static energies this ending would take up more N wherever the film is stable, so a lone fragment here binds to a face that would probably be partly covered. Vibrations are taken on a rigid slab, so by the reduced mass the stretch of a bond to one of its N, other than H's, can be a quarter or more too low. The film is taken to be this form of the crystal, though it may grow in another, or be amorphous.", "method": "Plane-wave PAW DFT in our DFT code. rev-vdW-DF2 made the structures and vibrations, from starts that learned potentials proposed, and r²SCAN+rVV10, optB88-vdW and RPBE are single points on those structures. optB88-vdW is close kin to rev-vdW-DF2, so their agreement shows little, and RPBE has no dispersion, so it binds large fragments too weakly. A star marks what is adsorbed. Each fragment is alone in its cell on a clean face, where a film that grows is crowded and rough. Energies are electronic, with no zero-point energy unless they say so. The slab is Mo72N36, with its lowest 72 atoms held, in a cell of 1.08 nm² by 25 Å, with a dipole correction. Its k-mesh is 2×2 shifted for structures and 3×3 shifted for energies, which are extrapolated from a Gaussian smearing of 0.2 eV. Each energy had a search for lower electronic states. rev-vdW-DF2's also tested for a magnet, and the other methods have spin only where it found one. Wavenumbers are with the slab held still, so by the reduced mass the stretch of a bond to one of its atoms is too low, by up to about half where that atom is much the lighter. Reactants and products are each at their lowest found, and apart, from runs that aren't among those timed here. Atoms count as bonded within 1.22 times the sum of their covalent radii plus 0.1 Å, and hollows of different stacking aren't told apart.", "search": "The learned potential PET-MAD began 36 scans and 80 guesses with the bonds half made, and refined the lowest. Another learned potential climbed from 32 copies of the lowest tops. DFT tried 1 of the lowest paths, and a lower one may exist. Moves between sites and conformers are taken to be faster than the step. One calculator jumped between all these structures, which is the likely cause of any warning on its trajectory's energy.", "known_errors": ["Against 15 barriers of small molecules on Ru, Rh, Ir and NiAl, derived from measurements (three are those of functionals that match molecular beams, one of them RPBE), the mean absolute error was 0.41 eV (46% of the mean size) in rev-vdW-DF2, 0.50 (55%) in r²SCAN+rVV10, 0.35 (39%) in optB88-vdW and 0.16 (18%) in RPBE. On average rev-vdW-DF2 put the 7 from the gas 0.56 eV (77%) too low, the 5 splittings on the surface 0.29 eV (31%) too low and the 3 recombinations 0.28 eV (22%) too high. In rev-vdW-DF2, 29 differences between them of over 0.2 eV (0.87 on average) were 58% off, and 86% had the right sign. So rev-vdW-DF2 missed our pass mark (0.2 eV and 25%, with differences under 50% off and 85% right in sign). RPBE met it. Trends between faces are barely tested. No measured case had a halogen, a precursor or a large ligand, or was on Mo or a silicide.", "In all 26 whole reactions that were checked against tabulated enthalpies (of metal halides, carbonyls and RuO₄), all four methods put the way from the gaseous precursor to the film too far uphill, by a mean 1.6 to 1.9 eV a molecule (47% to 57% of the mean size). Their spread doesn't show this error, and how it's shared among the steps is unknown.", "A random 162 steps were searched again on PET-MAD alone, about three times as hard and from another seed. In rev-vdW-DF2 its top was over 0.1 eV lower (about 14% of a typical barrier) in 24, and that much higher in 11. Only 10 of the lower ones were converged saddles that lead to the products, and those were at most 0.5 eV lower.", "As a test of the program alone, VASP made r²SCAN+rVV10 single points on the same structures for 1099 steps of smaller fragments without spin. Its barriers differed from our DFT code's by a mean 0.004 eV (0.6% of their mean size), and by at most 0.03."], "outcome": "On the lowest proposed path DFT couldn't converge this step's saddle, so the barrier is only an estimate, which may be too high or too low. The top is no stationary point: DFT relaxed it with its reacting coordinates held where PET-MAD's path was highest, and with springs on any other bond within the adsorbate that was about to part. ", "reaction_energy_eV": {"rev-vdW-DF2": 2.15, "r²SCAN+rVV10": 2.47, "optB88-vdW": 2.06, "RPBE": 1.96, "range": "0.51 eV, 24% of their mean size (0.41 eV without RPBE)", "signs": "agree"}, "in_rev-vdW-DF2": {"apart": {"Mo(NH2)Cl3*": "Mo to 4 Mo; Cl to 1 Mo (×3); N to 1 Mo", "H*": "H to 4 Mo", "Mo(NH2)Cl2*": "Mo to 4 Mo; Cl to 1 Mo (×2); N to 1 Mo", "HCl*": "Cl to 1 Mo"}, "at_the_top": {"bonds_to_the_slab_Å": {"Mo1–Mo(s)": [2.76, 2.84, 2.88, 2.92], "Cl2–Mo(s)": [2.7], "Cl3–Mo(s)": [2.53], "Cl4–Mo(s)": [2.5], "N5–Mo(s)": [2.15]}, "own_bonds_Å": {"Mo1–Cl2": 2.56, "Mo1–Cl3": 2.46, "Mo1–Cl4": 2.42, "Mo1–N5": 2.07, "N5–H6": 1.02, "N5–H7": 1.03, "Cl2–H8": 1.35}, "bader_charge_e": -0.79, "bader_charges_e": {"Mo1": 0.89, "Cl2": -0.37, "Cl3": -0.59, "Cl4": -0.59, "N5": -1.15, "H6": 0.35, "H7": 0.35, "H8": 0.33}, "work_function_eV": {"clean": 4.15, "with_it": 3.74}, "d_band_centre_of_the_bonded_atoms_when_clean_eV": -0.3, "moment_of_the_cell_μB": 0.51, "largest_move_of_a_slab_atom_Å": 0.13, "wavenumbers_cm-1": "326i 64 68 77 113 122 134 158 172 188 201 240 285 302 383 494 535 664 724 755 1499 2033 3281 3378"}}, "doubts": ["Some of these results are doubtful; see the notes after them."], "notes_on_the_results": {"doubts": ["Mo(NH2)Cl3* has a moment in r²SCAN+rVV10 that differs from rev-vdW-DF2's by over 2 μB, so that energy may include the slab's own magnetism.", "The top has a moment in r²SCAN+rVV10 that differs from rev-vdW-DF2's by over 2 μB, so that energy may include the slab's own magnetism.", "The top had the program's warning on its electronic state: density in vacuum."]}, "run_times": ["a search for a fragment's poses with the learned potential PET-MAD (115 atoms): 879 s on 16 vCPUs (Intel Xeon).", "a search for a step's saddles with the learned potential PET-MAD (116 atoms): 4,368 s on 16 vCPUs (Intel Xeon).", "rev-vdW-DF2 search for a saddle and its ends in our DFT code, with the learned potential PET-MAD choosing the steps (116 atoms): 5,635 s on 16 vCPUs (AMD EPYC).", "rev-vdW-DF2 relaxation of a slab in our DFT code (108 atoms): 56 s on 16 vCPUs (AMD EPYC).", "rev-vdW-DF2 single point on a slab in our DFT code, with a search for lower electronic states, 2 runs (108 atoms): 35 to 473 s each on 16 vCPUs (AMD EPYC, Intel Xeon).", "r²SCAN+rVV10 single point on a slab in our DFT code, with a search for lower electronic states (108 atoms): 332 s on 16 vCPUs (Intel Xeon).", "optB88-vdW single point on a slab in our DFT code, with a search for lower electronic states (108 atoms): 247 s on 16 vCPUs (Intel Xeon).", "RPBE single point on a slab in our DFT code, with a search for lower electronic states (108 atoms): 180 s on 16 vCPUs (Intel Xeon).", "searches for saddles and their ends with a learned potential, and not DFT (116 atoms): 29 s on one shared H100.", "rev-vdW-DF2 single point on a slab in our DFT code, with a search for lower electronic states (116 atoms): 701 s on 32 vCPUs (AMD EPYC).", "r²SCAN+rVV10 single point on a slab in our DFT code, with a search for lower electronic states (116 atoms): 687 s on 32 vCPUs (AMD EPYC).", "optB88-vdW single point on a slab in our DFT code, with a search for lower electronic states (116 atoms): 527 s on 32 vCPUs (AMD EPYC).", "RPBE single point on a slab in our DFT code, with a search for lower electronic states (116 atoms): 751 s on 32 vCPUs (Intel Xeon).", "rev-vdW-DF2 force constants of an adsorbate by finite differences in our DFT code, 2 runs (116 atoms): 922 to 1,152 s each on 16 vCPUs (AMD EPYC)."]}